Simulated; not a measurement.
{"step": "SiH3SiH2SiH2* → SiH2SiH2* + SiH3*", "face": "HfSi(210)", "about": "Part of a network of reactions for the thermal atomic layer deposition of HfSi on itself. The slab was cut from the crystal at rev-vdW-DF2's lattice (a = 6.878, b = 3.778, c = 5.234 Å), and is 6.0 Å thick, with its lowest 42% of atoms held and Si outermost. In rev-vdW-DF2 it had the lowest surface energy of 39 endings of 9 low-index faces that aren't polar, each in its smallest cell, at chemical potentials midway between those of the film's equilibria with its two neighbouring solids. In rev-vdW-DF2's tests of this slab with Cl, CO and an adatom, a finer k-mesh than the energies' moved an energy of adsorption by up to 0.004 eV (0.2%), a wider cell (where the site was the same) by 0.009 eV (0.5%), and more held layers by 0.07 eV (4.1%), where the percentages are of those energies' mean size.", "method": "Plane-wave PAW DFT in our DFT code. rev-vdW-DF2 made the structures and vibrations, from starts that learned potentials proposed, and r²SCAN+rVV10, optB88-vdW and RPBE are single points on those structures. optB88-vdW is close kin to rev-vdW-DF2, so their agreement shows little, and RPBE has no dispersion, so it binds large fragments too weakly. A star marks what is adsorbed. Each fragment is alone in its cell on a clean face, where a film that grows is crowded and rough. Energies are electronic, with no zero-point energy unless they say so. The slab is Hf24Si24, with its lowest 20 atoms held, in a cell of 1.07 nm² by 22.5 Å, with a dipole correction. Its k-mesh is 2×2 shifted for structures and 3×3 for energies, which are extrapolated from a Gaussian smearing of 0.2 eV. Each energy had a search for lower electronic states. rev-vdW-DF2's also tested for a magnet, and the other methods have spin only where it found one. Wavenumbers are with the slab held still, so by the reduced mass the stretch of a bond to one of its atoms is too low, by up to about half where that atom is much the lighter. Reactants and products are each at their lowest found, and apart, from runs that aren't among those timed here. Atoms count as bonded within 1.22 times the sum of their covalent radii plus 0.1 Å, and hollows of different stacking aren't told apart.", "search": "The learned potential PET-MAD began 18 scans and 40 guesses with the bonds half made, and refined the lowest, which it also tried at 24 other places. Another learned potential climbed from 32 copies of the lowest tops. DFT tried 3 of the lowest paths, and a lower one may exist. Moves between sites and conformers are taken to be faster than the step. One calculator jumped between all these structures, which is the likely cause of any warning on its trajectory's energy.", "known_errors": ["Against 15 barriers of small molecules on Ru, Rh, Ir and NiAl, derived from measurements (three are those of functionals that match molecular beams, one of them RPBE), the mean absolute error was 0.41 eV (46% of the mean size) in rev-vdW-DF2, 0.50 (55%) in r²SCAN+rVV10, 0.35 (39%) in optB88-vdW and 0.16 (18%) in RPBE. On average rev-vdW-DF2 put the 7 from the gas 0.56 eV (77%) too low, the 5 splittings on the surface 0.29 eV (31%) too low and the 3 recombinations 0.28 eV (22%) too high. In rev-vdW-DF2, 29 differences between them of over 0.2 eV (0.87 on average) were 58% off, and 86% had the right sign. So rev-vdW-DF2 missed our pass mark (0.2 eV and 25%, with differences under 50% off and 85% right in sign). RPBE met it. Trends between faces are barely tested. No measured case had a halogen, a precursor or a large ligand, or was on Mo or a silicide.", "A random 162 steps were searched again on PET-MAD alone, about three times as hard and from another seed. In rev-vdW-DF2 its top was over 0.1 eV lower (about 14% of a typical barrier) in 24, and that much higher in 11. Only 10 of the lower ones were converged saddles that lead to the products, and those were at most 0.5 eV lower.", "As a test of the program alone, VASP made r²SCAN+rVV10 single points on the same structures for 1099 steps of smaller fragments without spin. Its barriers differed from our DFT code's by a mean 0.004 eV (0.6% of their mean size), and by at most 0.03."], "outcome": "In DFT a rough band between a minimum of the reactants and one of the products showed no saddle above both, so the top is the highest minimum on it.", "top_above_the_reactants_eV": {"rev-vdW-DF2": 0.39, "r²SCAN+rVV10": 0.37, "optB88-vdW": 0.47, "RPBE": 0.47, "range": "0.10 eV, 24% of their mean size (0.10 eV without RPBE)"}, "rates": {"about": "By transition-state theory, at kT/h over the highest in free energy of the top and the two sides, with no tunnelling, diffusion or count of equivalent paths. Where two fragments meet, a constant is per site, and is to be multiplied by both coverages. The adsorbate's atoms vibrate harmonically on a rigid slab, with imaginary modes and those under 50 cm⁻¹ raised to that, which understates the entropy of what is loosely bound.", "°C": [200, 300, 400], "forward": {"rev-vdW-DF2_zero_point_change_to_the_top_eV": -0.04, "rev-vdW-DF2_prefactor_over_the_top_at_300_°C_per_s": "1.7e+13", "log10_rate_constant_per_s": {"rev-vdW-DF2": [9.4, 10.2, 10.7], "r²SCAN+rVV10": [9.6, 10.3, 10.9], "optB88-vdW": [8.5, 9.5, 10.1], "RPBE": [8.6, 9.5, 10.1], "range": [1.1, 0.8, 0.8], "range_without_RPBE": [1.1, 0.8, 0.8]}}, "backward": {"rev-vdW-DF2_zero_point_change_to_the_top_eV": -0.01, "rev-vdW-DF2_prefactor_over_the_top_at_300_°C_per_s": "2.1e+13", "log10_rate_constant_per_s": {"rev-vdW-DF2": [5.8, 7.2, 8.2], "r²SCAN+rVV10": [4.6, 6.2, 7.4], "optB88-vdW": [5.7, 7.1, 8.1], "RPBE": [5.4, 6.9, 7.9], "range": [1.2, 1.0, 0.8], "range_without_RPBE": [1.2, 1.0, 0.8]}}}, "in_rev-vdW-DF2": {"apart": {"SiH3SiH2SiH2*": "Si to 1 Hf and 1 Si; H to 1 Hf (×3); Si to 2 Hf; Si to 2 Hf and 1 Si", "SiH2SiH2*": "Si to 2 Hf and 1 Si (×2); H to 1 Hf (×2)", "SiH3*": "Si to 2 Hf and 1 Si; H to 1 Hf (×2)"}, "along_the_path": {"before": {"eV_against_the_top_on_the_structures_mesh": 0.0, "parting_Si4–Si7_Å": 2.95, "bonded": "Si to 2 Hf and 1 Si (×2); H to 1 Hf (×3); Si to 2 Hf"}, "top": {"eV_against_the_top_on_the_structures_mesh": 0.0, "parting_Si4–Si7_Å": 2.95, "bonded": "Si to 2 Hf and 1 Si (×2); H to 1 Hf (×3); Si to 2 Hf"}, "after": {"eV_against_the_top_on_the_structures_mesh": -0.13, "parting_Si4–Si7_Å": 3.57, "bonded": "Si to 2 Hf and 1 Si (×3); H to 1 Hf (×3)"}}, "at_the_top": {"bonds_to_the_slab_Å": {"Si1–Si(s)": [2.38], "Si1–Hf(s)": [2.69, 2.8], "H2–Hf(s)": [2.1], "Si4–Si(s)": [2.47], "Si4–Hf(s)": [2.62, 2.75], "H5–Hf(s)": [1.95], "Si7–Hf(s)": [2.8, 2.82], "H9–Hf(s)": [2.06]}, "own_bonds_Å": {"Si1–H2": 1.6, "Si1–H3": 1.5, "Si1–Si4": 2.65, "Si4–H5": 1.75, "Si4–H6": 1.5, "Si7–H8": 1.5, "Si7–H9": 1.59, "Si7–H10": 1.51}, "bader_charge_e": -1.25, "bader_charges_e": {"Si1": 0.89, "Si4": 0.69, "Si7": 1.54}, "work_function_eV": {"clean": 4.4, "with_it": 4.41}, "d_band_centre_of_the_bonded_atoms_when_clean_eV": 1.42, "largest_move_of_a_slab_atom_Å": 0.2, "wavenumbers_cm-1": "115 145 172 176 183 245 253 279 328 415 443 477 486 512 536 598 632 652 737 902 945 1149 1182 1389 1566 1613 2045 2099 2118 2126", "structure_Å": "Si1 0.00 0.00 1.51; H2 -1.60 0.02 1.61; H3 0.34 0.49 2.88; Si4 1.03 -2.44 1.49; H5 1.16 -4.18 1.39; H6 1.48 -2.42 2.92; Si7 -1.59 -3.79 1.65; H8 -1.25 -4.72 2.78; H9 -3.03 -4.35 1.29; H10 -1.92 -2.47 2.31; Hf(s) 0.99 -0.92 -0.81; Hf(s) -1.99 0.52 -0.38; Si(s) 0.42 1.72 -0.09; Hf(s) 0.32 -4.14 -0.37; Si(s) 2.90 -3.02 -0.01; Hf(s) -2.90 -4.37 -0.77"}}, "notes": ["Another path has a saddle in rev-vdW-DF2, at +0.30 eV from this top."], "run_times": ["a search for a fragment's poses with the learned potential PET-MAD (58 atoms): 300 s on 16 vCPUs (Intel Xeon).", "a search for a step's saddles with the learned potential PET-MAD (58 atoms): 365 s on 16 vCPUs (AMD EPYC).", "rev-vdW-DF2 search for a saddle and its ends in our DFT code, with the learned potential PET-MAD choosing the steps, 2 runs (58 atoms): 182 to 814 s each on 16 vCPUs (AMD EPYC).", "rev-vdW-DF2 relaxation of a slab in our DFT code (48 atoms): 69 s on 16 vCPUs (Intel Xeon).", "rev-vdW-DF2 single point on a slab in our DFT code, with a search for lower electronic states, 3 runs (48 to 58 atoms): 25 to 284 s each on 16 vCPUs (Intel Xeon).", "r²SCAN+rVV10 single point on a slab in our DFT code, with a search for lower electronic states, 2 runs (48 to 58 atoms): 90 to 163 s each on 16 vCPUs (AMD EPYC, Intel Xeon).", "optB88-vdW single point on a slab in our DFT code, with a search for lower electronic states, 2 runs (48 to 58 atoms): 48 to 50 s each on 16 vCPUs (AMD EPYC, Intel Xeon).", "RPBE single point on a slab in our DFT code, with a search for lower electronic states, 2 runs (48 to 58 atoms): 24 to 61 s each on 16 vCPUs (AMD EPYC, Intel Xeon).", "searches for saddles and their ends with a learned potential, and not DFT (58 atoms): 16 s on one shared H100.", "rev-vdW-DF2 force constants of an adsorbate by finite differences in our DFT code, 2 runs (58 atoms): 274 to 495 s each on 16 vCPUs (AMD EPYC, Intel Xeon)."]}